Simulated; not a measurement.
{"film": "amorphous In₂O₃", "defect": "one H in an oxygen vacancy", "series": "Single H atoms in oxygen vacancies in amorphous In₂O₃, from site to site", "method": "Plane-wave PAW DFT in our DFT code, at the one k-point (¼, ¼, ¼) and at the film's own fixed lattice. r²SCAN found the structures, with the middle of a smooth cutoff at 330 eV in the searches and then at 540 eV. HSE06, DD-PBE0 and HISS are single points at those structures, at 510 eV. DD-PBE0 has 1/ε∞ = 0.243 of exact exchange, by the film's calculated ε∞, and HISS is a double range-separated hybrid. An even number of electrons was relaxed without spin, and then tested for a lower magnetic state in r²SCAN, but in the hybrids only at saddles with a narrow gap. \"HSE06, relaxed\" is no single point, but has each structure converged again in HSE06. At each charge DFT relaxed starting structures about the site, and for a full shell that stayed there a learned potential proposed more. The lowest form at the site was taken, which needn't be the lowest in the cell. Where hops were searched, it then settled, step by step, into any lower minimum that it reaches with its electrons kept, either over less than 0.2 eV or, if that minimum is no hop away, by a way no higher than its lowest hop. Values are for the settled form unless they say otherwise. Only forms with the H on metal were searched, and a hydroxyl beside trapped electrons may lie lower. Further electrons count as the defect's if a metal within 4.2 Å of the H has a good share of them, so their trap may be a new bond beside it. Some starts at −1 moved metals or an O by 1 to 3 Å to make room for one, and how fast such a form arises is unknown. The learned potential followed up only the first round of those starts, and only where that gave a new or lower form. A formation energy has the Fermi level at the conduction edge, counts O from ½O₂ and H from ½H₂ at rest, and has Kumagai and Oba's correction for a charge's images. A level (q/q′) is the Fermi level at which those charges tie. Levels are counted from the same method's conduction edge in the perfect cell, with its atoms at rest, so a negative one is in the gap and a positive one in the band. That edge is at Γ, from a 2×2×2 mesh. Electrons that spread over more than a quarter of the atoms are the band's, and give no value. Atoms' shares and charges, lengths and harmonic wavenumbers are r²SCAN's. A free energy adds the ideal gas and three modes for each atom that comes or goes, and no other change in the film's vibrations or edges. To see whether the glass itself had relaxed, each full shell's form was undone, with any missing O put back in the best of up to 25 holes. A form one hop away wasn't, and may include such a gain. It's the end of one of the lowest few hops, and others may end lower. In, Ga and Zn count as bonded to O within 2.65, 2.35 and 2.5 Å, and to H within 2.45, 2.2 and 2.25. A bond to O is broken or made if it passes that by 0.15 Å on both sides. Coordinates are in Å from the O, the vacant site, the H or the middle of two H.", "film's_making": "The film is modelled by 7 cubic, periodic and stoichiometric cells of 180 atoms, with no surface and no hydrogen of their own. A learned potential cooled each from a melt, at 30 K/ps from 1,900 to 700 K, at no pressure. Most compositions were cooled more slowly, but those like this one then tend to crystallise. 5 more of this film's cells were dropped for beginning to crystallise. r²SCAN relaxed the cells to zero pressure, though a cube keeps a shear stress of about 1 GPa, and aged them: it put a vacancy (neutral, and +2) or a proton at each O, or a hydride beside each metal atom, relaxed, undid that and relaxed again, and kept any form that was over 0.04 eV lower with no O–O or metal–metal bond. A wider search can still find lower ones. A sputtered or ALD film isn't made so, and its structure may differ.", "known_errors": "At 34 sites r²SCAN's search was repeated with twice the effort and another seed. Of their 60 forms, 49 kept their energy within 0.05 eV. Seven came out lower, by up to 0.4 eV (about 30% of r²SCAN's gap), and four higher, by up to 0.75. Forms in five compositions were relaxed again in cells eight times as large, in r²SCAN at the lower cutoff and with no new search. Some bare vacancies then gave their electrons to the band, and fell by 0.4 to 1.5 eV (30% of r²SCAN's gap or more), so the small cell can hold forms that a film wouldn't. They were all three neutral ones whose filled level lay within 0.3 eV of the conduction edge, three of 13 from there to 0.7, and seven of nine at +1 within 0.6, but none of 13 deeper forms. With electrons kept at the defect, 39 levels moved by 0.05 eV (root mean square; 4% of that gap), and 81 formation energies by 0.06, but 20 others, in which more than five atoms move over 0.5 Å, by 0.18 (15%). At the same structures, 16 r²SCAN levels differed in VASP by 0.04 eV, and 40 formation energies by 0.07 (root mean squares; 3 and 5% of the gap). From each method's conduction edge, 29 levels lay on average 0.57 eV higher in r²SCAN than in the RPA with G₀W₀'s edge, and 0.40 higher in HSE06 (19 and 14% of G₀W₀'s gap). DD-PBE0's and HISS's differed from the RPA's by 2 and 5% of it (root mean squares), though their gaps are 17% wider. Those tests were made before starts that rearrange the film were added at −1. With about twice the starts, that form's energy then stayed within 0.05 eV at 11 of 16 sites, fell at two, by up to 0.7 eV (about half of r²SCAN's gap), and rose at three, by up to 0.5. In cells eight times as large, 20 forms with two electrons trapped beside one H were relaxed again too. Five of the nine whose filled level lay over r²SCAN's conduction edge or within 0.3 eV of it gave them to the band, but none of 11 deeper ones. With their electrons kept, their levels moved by 0.05 eV (root mean square; 3% of r²SCAN's gap). ", "lab_check": "We found no measured thermodynamic level or formation energy of this defect in an amorphous film, so those and their trends with composition are unchecked. In crystalline ZnO, r²SCAN makes H on an O site a shallow donor, as is observed. Five of hydrogen's harmonic wavenumbers in crystalline ZnO and In₂O₃ were 5.3% from measured ones in r²SCAN (root mean square, with the stretches' anharmonicity taken out), which just misses our bar of 5%. This defect's two were 8% low and 5% high. HSE06's gap of amorphous InGaZnO₄ is 21% under measured ones, and DD-PBE0's and HISS's are 8 to 9% over.", "cell": {"atoms": "In72 O108", "side_Å": 13.59, "film's_density_g/cm³": 6.77}, "site": "cell 7, site 78 (In4), an O that was chosen at random, apart from its cell's others", "that_O_in_the_perfect_film": {"its_metals_(and_how_many_O_each_has)": "In at 2.16 Å (5 O), In at 2.18 Å (6 O), In at 2.18 Å (6 O), In at 2.34 Å (6 O)", "Bader_charge_e": -1.3, "electron's_potential_energy_over_the_mean_at_O_eV": 0.06, "atoms_within_3.5_Å_xyz": "O 0.00 0.00 0.00; In 1.25 0.92 -1.51; In -0.77 -1.73 -1.07; In 1.39 0.58 1.58; In -1.80 -0.24 1.48; O -0.54 -2.56 0.94; O 0.22 -0.60 -2.74; O -0.24 0.02 2.85; O 2.47 1.56 -0.02; O -2.84 -0.99 -0.17; O 0.41 2.75 1.64; O -2.69 1.70 0.90"}, "cell's_gap_eV": {"r²SCAN": 1.05, "HSE06": 2.04, "DD-PBE0": 2.67, "HISS": 3.0, "HSE06, relaxed": 2.14}, "calculated_static_permittivity_in_the_correction": 15.9, "charges": [{"charge": "+1", "starting_structures": "28", "hydrogen_is": "H on metal", "hydrogen": [{"nearest_O_Å": 2.653, "its_metals": "In at 2.04 Å (5 O), In at 2.08 Å (4 O), In at 2.44 Å (5 O)", "Bader_charge_e": -0.51}], "from_the_chosen_site_Å": 0.34, "film's_change": {"furthest_move": "In by 0.25 Å"}, "atoms_within_3.5_Å_xyz": "H 0.00 0.00 0.00; In 1.10 0.64 1.60; In 1.06 0.91 -1.54; In -1.17 -1.81 -1.15; O -0.12 -0.56 -2.59; O 2.15 1.62 0.00; O -0.86 -2.46 0.88; O -0.62 0.03 2.72; In -2.31 -0.29 1.55; O 0.09 2.75 1.59; O -3.04 -0.95 -0.27; O 2.71 -0.83 1.67", "H's_wavenumbers_cm⁻¹": [1008, 954, 530], "formation_energy_eV": {"r²SCAN": 2.85, "HSE06": 2.75, "DD-PBE0": 3.04, "HISS": 3.36, "HSE06, relaxed": 2.78}, "of_which_the_images'_correction_in_r²SCAN_eV": 0.09, "to_add_for_a_free_energy_eV": {"for its O, against 0.2 bar of O₂": {"100 °C": -0.38, "250 °C": -0.52}, "for its H, against 0.05 bar of H₂": {"100 °C": 0.27, "250 °C": 0.39}, "note": "Those two gases can't be in equilibrium together. In H₂, water sets a far lower potential for O, which wasn't calculated."}}, {"charge": "0", "starting_structures": "1, of which 1 gave electrons to the conduction band", "no_form": "r²SCAN found none here, and the hybrids weren't tried."}, {"charge": "−1", "starting_structures": "53, of which 51 gave electrons to the conduction band and 2 went to another place or bonding", "no_form": "r²SCAN found none here, and the hybrids weren't tried."}], "level_(+1/−1)_from_the_conduction_edge_eV": "None was found: in r²SCAN no starting structure held further electrons at the defect while that stayed at its site, so there it's a shallow donor.", "formation_energy_of_this_site's_vacancy_with_no_H,_before_any_settling_elsewhere,_by_charge_eV": {"+2": {"r²SCAN": 2.3, "HSE06": 2.53, "DD-PBE0": 3.09, "HISS": 3.78, "HSE06, relaxed": 2.58}, "0": {"r²SCAN": 3.74, "HSE06": 3.79, "DD-PBE0": 3.79, "HISS": 4.55, "HSE06, relaxed": 3.76}}, "energy_of_filling_it_from_H₂,_for_each_H,_with_electrons_at_the_conduction_edge_eV": {"from charge 0 to +1": {"r²SCAN": -0.89, "HSE06": -1.04, "DD-PBE0": -0.75, "HISS": -1.2, "HSE06, relaxed": -0.98}, "from charge +2 to +1": {"r²SCAN": 0.55, "HSE06": 0.22, "DD-PBE0": -0.05, "HISS": -0.42, "HSE06, relaxed": 0.2}}, "note_on_the_runs": "A run of rough relaxations has up to four, with the time of all and the steps of the longest.", "run_times": ["rough r²SCAN relaxations of a search, in our DFT code, 14 runs (180 atoms): 42 to 407 s each on 8 vCPUs (AMD EPYC).", "relaxations with a learned potential, and not DFT (180 atoms): 7 s on one shared H100.", "rough r²SCAN relaxations of a search, in our DFT code, 12 runs (180 atoms): 345 to 3,231 s each on 4 vCPUs (AMD EPYC, Intel Xeon).", "r²SCAN relaxation and single point, in our DFT code (180 atoms): 392 s on 8 vCPUs (AMD EPYC).", "single points in HSE06, DD-PBE0, HISS, with the search for lower states, in our DFT code, 2 runs (180 atoms): 39 to 46 s each on one H200.", "HSE06 relaxation and single point, in our DFT code (180 atoms): 28 s on one H200.", "r²SCAN force constants by finite differences, in our DFT code, 2 runs (180 atoms): 309 to 318 s each on 8 vCPUs (AMD EPYC).", "the molecule O₂ in each method, in our DFT code (2 atoms): 53 s on one H200.", "the molecule H₂ in each method, in our DFT code (2 atoms): 69 s on one H200.", "r²SCAN relaxation and single point, in our DFT code (180 atoms): 17 s on one H200.", "HSE06 relaxation and single point, in our DFT code (180 atoms): 21 s on one H100.", "single points in r²SCAN, HSE06, DD-PBE0, HISS, with the search for lower states, in our DFT code (180 atoms): 144 s on one H200.", "single points in HSE06, with the search for lower states, in our DFT code (180 atoms): 45 s on one H200."]}